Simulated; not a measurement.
{"formula": "LaCu2SbAs", "space_group": "P4/nmm", "property": "orbital make-up of the electronic states", "method": {"name": "r²SCAN, with Löwdin's projections of the states", "program": "our DFT code", "known_error": "In our tests on 61 crystals, our DFT code and VASP agreed within 0.05 eV on a centre and 1 point on a share nine times in ten, but another choice of orbitals often changes a share by 10 to 60% of itself, and typically moves a centre by 0.1 eV, or by 0.3 for an early metal's d and 0.7 for a metal's p."}, "notes": ["Our DFT code projects the states on free atoms' orbitals, made orthogonal by Löwdin's method, and our own script averages over energy, so counts and shares are approximate.", "A shell's centre is the mean energy of the middle 80% of its filled states, over all its element's atoms, and its marks are the means around their 10% and 90% points. Its count includes its share of the bonds, so a formally empty shell has one too.", "Energies are from the Fermi level, and states are counted down to −12 eV, or −17 for La 5d, Sb 5s, Sb 5p, As 4s and As 4p. A shell may have gaps between its marks, so its centre is a mean and needn't be a level. Weight in a distant band can pull a mark far out, and the centre too.", "Densities of states are of both spins, and are converged to about 5%, except beside narrow peaks and in dips. Those at the Fermi level are averaged over about 0.1 eV, so beside a steep edge they take in its tail.", "The rest of the states lies in shells that aren't named, such as most elements' outer s, or in no orbital, as between the atoms. Most metals' empty p shells aren't projected on, so their neighbours' counts and shares take in part of that weight.", "The d shell of La is wide enough to take in part of the neighbours' states, so its weight in the filled states and at the Fermi level can be too high.", "The f shell of La is empty in the free atom, so its count is mixed in from other states, and its weight in the filled states and at the Fermi level depends much on the projection.", "These states are calculated without spin–orbit coupling, which would split Sb 5p."], "values": {"filled_shells": {"La 5d": {"electrons_per_atom": 2.1, "centre_eV": -3.47, "lower_mark_eV": null, "upper_mark_eV": -1.0}, "La 4f": {"electrons_per_atom": 0.2, "centre_eV": -1.83, "lower_mark_eV": -5.2, "upper_mark_eV": -0.3}, "Cu 3d": {"electrons_per_atom": 9.7, "centre_eV": -3.61, "lower_mark_eV": -4.6, "upper_mark_eV": -2.5}, "Sb 5s": {"electrons_per_atom": 1.6, "centre_eV": -10.36, "lower_mark_eV": -11.1, "upper_mark_eV": -6.4}, "Sb 5p": {"electrons_per_atom": 4.0, "centre_eV": -3.63, "lower_mark_eV": -5.7, "upper_mark_eV": -1.1}, "As 4s": {"electrons_per_atom": 1.7, "centre_eV": -11.35, "lower_mark_eV": -12.9, "upper_mark_eV": -4.8}, "As 4p": {"electrons_per_atom": 3.7, "centre_eV": -3.84, "lower_mark_eV": -6.4, "upper_mark_eV": -1.0}}, "states_at_the_fermi_level_per_eV_per_atom": 0.2, "mean_states_per_eV_per_atom_in_ranges_from_the_fermi_level": {"−1.5 to 0 eV": 0.32, "−0.3 to 0 eV": 0.2, "0 to 0.3 eV": 0.2, "0 to 1.5 eV": 0.61}, "shares_at_the_fermi_level_percent": {"As 4p": 35, "La 5d": 16, "Cu 3d": 14, "Sb 5p": 12, "La 4f": 9, "As 4s": 3, "the rest": 11}, "states_at_the_fermi_level_per_eV_per_atom_of_its_element": {"La 5d": 0.16, "La 4f": 0.094, "Cu 3d": 0.069, "Sb 5s": 0.005, "Sb 5p": 0.12, "As 4s": 0.028, "As 4p": 0.35}}, "structure": {"origin_choice": 2, "cell": {"a": 4.513, "c": 9.955}, "sites": [["La", "2c", 0.25, 0.25, 0.2664], ["Cu", "2a", 0.75, 0.25, 0], ["Cu", "2c", 0.25, 0.25, 0.604], ["Sb", "2c", 0.25, 0.25, 0.8611], ["As", "2b", 0.75, 0.25, 0.5]], "relaxed_in": "r²SCAN", "starting_structure": "a calculated one from the Open Quantum Materials Database"}, "ground_state": {"method": "r²SCAN", "program": "our DFT code", "energy_above_hull_meV_per_atom": 60, "magnetic_order": "none"}, "repeats": [{"of": "the analysis of the shells", "report": ["Where the record gives no value, any figure that this repeat has for it isn't a value either.", "Our own script projected VASP's r²SCAN states of our DFT code's structure on free atoms' orbitals, made orthogonal by Löwdin's method, so counts and shares are approximate.", "Filled states per atom, of the shells that this analysis covers, with their centre, and in brackets their mean energies around the 10% and the 90% mark: La 5d, 2.1 electrons at −3.49 eV (−9.32 to −1.00); La 4f, 0.3 electrons at −1.88 eV (−5.23 to −0.30); Cu 3d, 9.7 electrons at −3.62 eV (−4.65 to −2.46); Sb 5s, 1.5 electrons at −10.34 eV (−11.08 to −6.26); Sb 5p, 4.0 electrons at −3.63 eV (−5.72 to −1.12); As 4s, 1.7 electrons at −11.40 eV (−12.94 to −5.03); As 4p, 3.8 electrons at −3.84 eV (−6.43 to −1.01).", "Energies are from the Fermi level, and states are counted down to −12 eV, or −17 for La 5d, Sb 5s, Sb 5p, As 4s and As 4p. A shell may have gaps between its marks, and a little weight in a distant band can pull either one far out. The d shell of La is wide enough to take in part of its neighbours' states, so its count can be too high. The f shell of La is empty in the free atom, so what is counted in it is mixed in from other states, and depends much on the projection."]}, {"of": "the analysis of the Fermi level", "report": ["Where the record gives no value, any figure that this repeat has for it isn't a value either.", "Our own script projected VASP's r²SCAN states of our DFT code's structure on free atoms' orbitals, made orthogonal by Löwdin's method, so counts and shares are approximate.", "States at the Fermi level, per eV and per atom of each element: La 5d 0.156, La 4f 0.096, Cu 3d 0.069, Sb 5s 0.005, Sb 5p 0.117, As 4s 0.028 and As 4p 0.355. So the states there are 16% La 5d, 10% La 4f, 14% Cu 3d, 12% Sb 5p, 3% As 4s, 36% As 4p and 10% in other orbitals. The d shell of La is wide enough to take in part of its neighbours' states, so its share can be too high. The f shell of La is empty in the free atom, so its share depends much on the projection.", "All the states, of both spins, per eV and atom: 0.200 at the Fermi level. Below it they average 0.203 over 0.3 eV and 0.323 over 1.5 eV, and above it 0.198 and 0.602.", "Within 1.5 eV of the Fermi level, and averaged over about 0.1 eV, that density is highest (2.12) at the upper end of that range. It is lowest (0.19) at +0.05 eV."]}], "notes_on_the_results": {"notes": ["Part of La 5d lies far down, among the s bands, which pull its lower mark down to −9.3 eV, so that isn't given as a value.", "Within 1.5 eV of the Fermi level the density of states, per eV and atom and averaged over about 0.1 eV, is highest (2.10) at the upper end of that range. Within 1.5 eV of the Fermi level it is lowest (0.19) at +0.05 eV."]}, "run_times": {"this_property": ["Our DFT code, r²SCAN single point with density of states (10 atoms, 256 k-points, 1,575-point k-mesh for the density of states): 24 s on 16 vCPUs (AMD EPYC)."]}}